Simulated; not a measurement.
{"formula": "BaCu2GeS4", "space_group": "P3_121", "property": "an insulator's quasiparticle gap, as photoemission measures it", "method": {"name": "G₀W₀, starting from the crystal as relaxed in r²SCAN", "program": "dft", "settings": {"start": "PBE"}, "as_run": ["G₀W₀ from PBE, by the DFT code, on the structure that r²SCAN relaxed in the DFT code, with the screening's full dependence on frequency and without spin–orbit coupling or phonons."], "by_quantity": ["band gap, least direct gap: G₀W₀ from PBE"], "in_general": "One step of many-body perturbation theory corrects a starting functional's band edges for screened exchange and correlation. Excitons, phonons and spin–orbit coupling, which usually lower absorption edges, are left out. Started from r²SCAN it averaged 0.1 eV above 24 simple solids' measured gaps, and started from HSE06 0.3, scattering by 0.2. Those tests extrapolated the basis, where this calculation takes the DFT code's correction for it, and their errors needn't hold where compact d or f levels form a band edge. The DFT code calculates the quasiparticle levels. Our own scripts extrapolate them in k-points, apply the DFT code's correction for the incomplete basis, interpolate the corrections onto the crystal's denser bands, and for heavy atoms may estimate spin–orbit coupling from its effect in r²SCAN.", "caveats": ["One step of GW depends on its start. From PBE it usually leaves gaps too narrow, most with shallow filled d levels, or where it more than doubles PBE's gap."]}, "notes": ["G₀W₀ from PBE, by the DFT code, on the structure that r²SCAN relaxed in the DFT code, with the screening's full dependence on frequency and without spin–orbit coupling or phonons."], "caution": "Some of these results are doubtful; see the notes after them.", "structure": {"cell": {"a": 6.229, "c": 15.446}, "sites": [["Ba", "3a", 0.4318, 0, "1/3"], ["Cu", "6c", 0.0684, 0.4218, 0.4221], ["Ge", "3b", 0.2886, 0, "5/6"], ["S", "6c", 0.0461, 0.5306, 0.0528], ["S", "6c", 0.0944, 0.7632, 0.498]], "relaxed_in": "r²SCAN", "starting_structure": "a measured one from the Crystallography Open Database"}, "values": {"band_gap_by_G₀W₀_from_PBE_in_eV": 2.29, "least_direct_gap_by_G₀W₀_from_PBE_in_eV": 2.29, "excess_of_the_least_direct_gap_over_the_band_gap_by_G₀W₀_from_PBE_in_eV": 0}, "notes_on_the_results": {"notes": ["Band gap by G₀W₀: 2.29 eV, direct, at Γ.", "In PBE, G₀W₀'s two edge states lie 1.10 eV apart. With bare exact exchange in place of PBE's exchange and correlation they would lie 10.5 eV apart, so screening takes back 8.2 eV. The quasiparticles' weights Z are 0.70 at the top and 0.77 at the bottom.", "Convergence: 24 k-points, with the screening and the empty bands cut off at 100 eV, give an unconverged 1.90 eV between the final edge states. Extrapolating the mesh, from 9 and 24 points, changes that by +0.02 eV. The DFT code's own correction for the incomplete basis, taken from two further runs on that finer mesh, one without it and one with it and with the program's own choice of bands and screening cutoff, changes those states' separation by +0.37 eV. The numerical error is about ±0.25 eV, mostly from the basis. That error's share from the basis isn't measured for this crystal, but is taken as 40% of the correction, and at least 0.25 eV.", "The compact d levels of Cu converge very slowly with the basis in GW, so where they form a band edge, the gap rests on the DFT code's correction for that basis, and may be off by a few tenths of an eV. Spin–orbit coupling narrows r²SCAN's gap by 0.02 eV."], "on_the_method": {"caveats": ["The compact d levels of Cu converge very slowly with the basis in GW, so where they form a band edge, the gap rests on the DFT code's correction for that basis, and may be off by a few tenths of an eV.", "The numerical error is about ±0.25 eV, mostly from the basis. That error's share from the basis isn't measured for this crystal, but is taken as 40% of the correction, and at least 0.25 eV.", "It was published in P3₁, but has P3₁21 within 0.1 Å."], "uncertainty_of_the_calculation": {"band gap": "0.25 eV"}}}, "run_times": {"this_calculation": ["G₀W₀@PBE quasiparticle energies with their ground state (24 atoms, 4 k-points, 1,308 bands, 100 eV screening cutoff): 5.2 min on 4 vCPUs (AMD EPYC).", "G₀W₀@PBE quasiparticle energies with their ground state (24 atoms, 9 k-points, 1,308 bands, 100 eV screening cutoff): 7.1 min on 16 vCPUs (Intel Xeon).", "G₀W₀@PBE quasiparticle energies with their ground state (24 atoms, 24 k-points, 1,308 bands, 100 eV screening cutoff): 26 min on 60 vCPUs (Intel Xeon).", "r²SCAN single point with band energies, 3 runs (24 atoms, 36 k-points): from 11 s (bands at 3 k-points) to 28 s (bands at 2 k-points) on 4 vCPUs (AMD EPYC), summing to 50 s.", "G₀W₀@PBE quasiparticle energies without the basis correction, with their ground state (24 atoms, 24 k-points, 1,308 bands, 100 eV screening cutoff): 4.7 min on 16 vCPUs (Intel Xeon).", "G₀W₀@PBE quasiparticle energies with the basis correction, with their ground state (24 atoms, 24 k-points, 778 bands, 100 eV screening cutoff): 4.3 min on 16 vCPUs (Intel Xeon).", "r²SCAN+SOC single point with band energies (24 atoms, 36 k-points, with a search for the band edges over many further k-points): 54 s on 16 vCPUs (AMD EPYC).", "Together these used 30 vCPU-hours."]}}